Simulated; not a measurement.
{"formula": "Sc2V2O7", "space_group": "Fd-3m", "property": "surface energy and band edges", "of": {"face": "(1 1 1)", "terminations": ["3 O, with O at 0.21 Å beneath it as cut", "3 O, with ScV3 at 0.49 Å beneath it as cut"]}, "method": {"name": "r²SCAN+U (U = 1 eV on V) on a slab", "program": "dft"}, "notes": ["The cut breaks 9.8 Sc–O (2.10 to 2.33 Å) and 7.4 V–O (1.91 Å) bonds per nm², for the two new faces together.", "The slab's two sides differ, so its energy and stress are their means, and any pair of numbers is in the order of the terminations.", "With a U, the d or f electrons at a face may have several states, and no other was sought.", "The slab is bare and stoichiometric. A learned potential (PET-OMat) chose its cut.", "The remaining notes are on the crystal's structure and ground state.", "r²SCAN+U can choose the wrong magnetic order, or give one to a crystal that really has none.", "A U can give moments to a compound with one d electron that really has none, as it does the metal SrVO₃, and VO₂, whose ions really pair."], "caution": "Some of these results are doubtful; see the notes after them.", "values": {"mean_surface_energy_J_per_m2": null, "ionisation_energy_eV": null, "electron_affinity_eV": null}, "structure": {"origin_choice": 2, "cell": {"a": 9.694}, "sites": [["Sc", "16c", 0, 0, 0], ["V", "16d", 0.5, 0.5, 0.5], ["O", "8a", 0.125, 0.125, 0.125], ["O", "48f", 0.4128, 0.125, 0.125]], "relaxed_in": "r²SCAN+U (U = 1 eV on V)", "starting_structure": "a calculated one from the Alexandria database", "slab": {"atoms": 66, "thickness_A": 16.8, "surface_cell": {"a": 6.85, "b": 6.85, "gamma": 120.0}}}, "ground_state": {"method": "r²SCAN+U", "program": "dft", "energy_above_hull_meV_per_atom": 56, "magnetic_order": "ferromagnetic"}, "notes_on_the_results": {"notes": ["Those differ slightly, which adds to the error of any difference between the runs, and can by itself fail a check.", "As cut, the slab seems to have an electric field inside, from a polar cut or from charge that passes between its sides, and it wasn't relaxed. Another termination of this face needn't have one. Such a field tilts a slab's levels, and makes its energy depend on its thickness. So its figures are unreliable, and none is given as a value.", "The remaining notes are on the crystal's structure and ground state.", "Another structure of this formula, one from the Materials Project in space group C2/m, lies 38 meV per atom below the crystal.", "The gap depends on the magnetic order: on the k-points of the final runs in r²SCAN+U, an order with opposed spins at +5.1 meV per V has a gap about 0.4 eV wider than the given order's."], "on_the_method": {"known_error": "None applies, since it gives no value."}}, "run_times": {"this_property": ["The learned potential PET-OMat, first guess at the structure, which DFT may not use (22 atoms): 8 s on 4 vCPUs (Intel Xeon).", "The learned potential PET-OMat, screening and relaxations of candidate slabs, 6 runs: from 2.8 min (at most 96 atoms, 1 face) to 13 min (at most 200 atoms, 4 faces) on 16 vCPUs (AMD EPYC), summing to 42 min.", "r²SCAN+U single point, with its SCF unconverged (66 atoms, 25 k-points, spin-polarised, cell with vacuum): 29 min on 16 vCPUs (AMD EPYC).", "r²SCAN+U single point, with its SCF unconverged (66 atoms, 64 k-points, spin-polarised, cell with vacuum): 36 min on 32 vCPUs (AMD EPYC).", "r²SCAN+U single point, 5 runs (spin-polarised, cell with vacuum): from 20 min (66 atoms, 64 k-points) to 2.5 h (110 atoms, 48 k-points) on 32 vCPUs, summing to 5.3 h.", "r²SCAN+U single point, 4 runs (22 atoms, spin-polarised): from 44 s (150 k-points) to 86 s (180 k-points) on 4 vCPUs (AMD EPYC), summing to 3.8 min.", "r²SCAN+U single point, 16 runs (spin-polarised): from 48 s (22 atoms, 160 k-points) to 41 min (176 atoms, 10 k-points, cell with vacuum) on 16 vCPUs, summing to 2.5 h.", "r²SCAN+U single point, 7 runs (spin-polarised, cell with vacuum): from 9.4 min (132 atoms, 40 k-points) to 51 min (176 atoms, 32 k-points) on 32 vCPUs (AMD EPYC), summing to 3.4 h.", "r²SCAN+U single point, out of memory (66 atoms, 64 k-points, spin-polarised, cell with vacuum): 12 s on 16 vCPUs (AMD EPYC).", "r²SCAN+U relaxation in a fixed cell, 9 runs (spin-polarised): from 98 s (22 atoms, 175 k-points, 6 steps) to 29 min (132 atoms, 8 k-points, cell with vacuum, 29 steps) on 16 vCPUs (AMD EPYC), summing to 1.9 h.", "r²SCAN+U relaxation in a fixed cell (132 atoms, 24 k-points, spin-polarised, cell with vacuum, 6 steps): 12 min on 32 vCPUs (AMD EPYC).", "r²SCAN+U single point with band energies, 2 runs (22 atoms, bands at 1 k-point, spin-polarised): 10 s (3×3×3 k-mesh) and 14 s (5×5×5 k-mesh) on 4 vCPUs (AMD EPYC).", "HSE06 single point with band energies (22 atoms, 3×3×3 k-mesh, bands at 1 k-point, spin-polarised): 13 s on 16 vCPUs (AMD EPYC).", "Together these used 392 vCPU-hours.", "These runs were for 8 cuts of its faces together."]}}